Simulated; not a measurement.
{"formula": "Na2ZnGe2Se6", "space_group": "I4/mcm", "property": "the band gap as a Kohn–Sham gap plus an explicit derivative discontinuity", "method": {"name": "the GLLB-SC potential, starting from the crystal as relaxed in r²SCAN+rVV10", "program": "GPAW 26.7.0", "run_in": "GLLB-SC", "in_general": "Kuisma and colleagues' potential (2010) models exact exchange, and jumps when an electron is added. It runs self-consistently on the ground state's structure, in any antiferromagnetic order, without spin–orbit coupling. Against measured gaps (Tran and Blaha's list, 2017), at measured cells, ours err by 0.35 eV without bias for 29 common s–p semiconductors. They average 0.8 eV too high for 19 wide-gap insulators, and 0.9 too low for four copper(I) compounds. GPAW gives the levels and the discontinuity, and our own scripts find the band edges. Any check in JDFTx uses pseudopotentials from an atomic solver of our own, since it can't read GPAW's files."}, "values": {"band_gap_in_GLLB-SC_in_eV": 2.39, "excess_of_the_least_direct_gap_over_the_band_gap_in_GLLB-SC_in_eV": 0.17}, "structure": {"cell": {"a": 7.745, "c": 18.72}, "sites": [["Na", "8f", 0, 0, 0.1163], ["Zn", "4b", 0, 0.5, 0.25], ["Ge", "8g", 0, 0.5, 0.0857], ["Se", "8h", 0.164, 0.664, 0], ["Se", "16l", 0.1691, 0.6691, 0.3379]], "relaxed_in": "r²SCAN+rVV10", "starting_structure": "a measured one from the Crystallography Open Database"}, "notes_on_the_results": {"notes": ["Band gap in GLLB-SC, by GPAW, on the structure that r²SCAN+rVV10 gave: 2.39 eV, indirect, from a point near k = (0.24, 0.24, 0) to the zone-boundary point k = (0, 0, 1). The least direct gap is 2.56 eV, at the zone-boundary point k = (0, 0, 1). Here k is in the reciprocal axes of the conventional cell.", "The Kohn–Sham levels lie 1.68 eV apart, and the derivative discontinuity raises the empty ones by 0.72 eV.", "Band gap in r²SCAN+rVV10 itself, by our DFT code in the ground state: 1.62 eV, indirect, from a point near k = (0.22, 0.22, 0) to the zone-boundary point k = (0, 0, 1)."]}, "run_times": {"this_calculation": ["GPAW, GLLB-SC ground state and band-edge search (22 atoms, 3×3×3 k-mesh): 17 min on 16 vCPUs (Intel Xeon)."]}}